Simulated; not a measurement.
{"formula": "Ba5PbS6", "space_group": "C2/m", "property": "electric field gradients and quadrupole couplings", "method": {"name": "r²SCAN+rVV10", "program": "dft", "known_error": "In our tests on 74 crystals, 83 quadrupole couplings of various elements lay typically 10% from the measured ones, and within 25% four times in five, though small ones can be far off."}, "notes": ["The gradients are for atoms at rest. Vzz is the tensor's principal value of largest size. A coupling is the size of eQVzz/h, for the isotope's tabulated quadrupole moment Q (Stone, IAEA, INDC(NDS)-0833, 2021). A site's number counts its element's sites in the structure's order.", "Spin–orbit coupling is left out, which can move the gradients at and beside Pb. In our tests it moved some heavy elements' by next to nothing, and Bi's in Bi₂Se₃ by over half.", "We haven't compared a gradient at Pb with measurement, so the known error doesn't cover it.", "The remaining notes are on the crystal's structure and ground state.", "The gap in r²SCAN+rVV10 is typically 20 to 30% too narrow, by our tests."], "structure": {"cell": {"a": 7.741, "b": 13.405, "c": 7.735, "beta": 109.48}, "sites": [["Ba", "2a", 0, 0, 0], ["Ba", "4g", 0, 0.3342, 0], ["Ba", "4h", 0, 0.1668, 0.5], ["Pb", "2d", 0, 0.5, 0.5], ["S", "4i", 0.2558, 0, 0.7458], ["S", "8j", 0.2452, 0.3369, 0.7463]], "relaxed_in": "r²SCAN+rVV10", "starting_structure": "a calculated one from the Alexandria database"}, "values": {"sites": {"Ba1": {"Vzz_1e21_V_per_m2": 4.08, "asymmetry": 0.73, "isotope": "137Ba", "quadrupole_coupling_size_MHz": 23.3, "highest_NQR_line_MHz": 12.6}, "Ba2": {"Vzz_1e21_V_per_m2": -2.34, "asymmetry": 0.19, "isotope": "137Ba", "quadrupole_coupling_size_MHz": 13.4, "highest_NQR_line_MHz": 6.73}, "Ba3": {"Vzz_1e21_V_per_m2": 1.38, "asymmetry": 0.0, "isotope": "137Ba", "quadrupole_coupling_size_MHz": 7.89, "highest_NQR_line_MHz": 3.94}, "Pb": {"Vzz_1e21_V_per_m2": 0.147, "asymmetry": 0.7}, "S1": {"Vzz_1e21_V_per_m2": 3.99, "asymmetry": 0.07, "Vzz_axis": "along its bonds to Ba and Pb", "isotope": "33S", "quadrupole_coupling_size_MHz": 6.7, "highest_NQR_line_MHz": 3.35}, "S2": {"Vzz_1e21_V_per_m2": 4.02, "asymmetry": 0.04, "Vzz_axis": "along its bonds to Ba and Pb", "isotope": "33S", "quadrupole_coupling_size_MHz": 6.74, "highest_NQR_line_MHz": 3.37}}}, "ground_state": {"method": "r²SCAN+rVV10", "program": "dft", "energy_above_hull_meV_per_atom": 8, "magnetic_order": "none"}, "notes_on_the_results": {"notes": ["By Löwdin's projections, S1's p orbital along the axis of Vzz holds 1.55 electrons, and the two across it 1.63 each on average; S2's p orbital along the axis of Vzz holds 1.55 electrons, and the two across it 1.63 each on average. These counts move charge from anions to cations, so they compare only between sites with like neighbours, and to about 0.03 electron. In our tests an imbalance of under 0.2 electron followed the gradient poorly."]}, "run_times": {"this_property": ["r²SCAN+rVV10 single point with electric field gradients (12 atoms, 5×5×5 k-mesh): 6 s on 16 vCPUs (AMD EPYC).", "r²SCAN+rVV10 single point (12 atoms, 5×5×5 k-mesh): 15 s on 16 vCPUs (Intel Xeon).", "Together these used 5.6 vCPU-minutes."]}}